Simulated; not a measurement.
{"series": "A surface atom desorbs with its end groups (the surface: Si(111), with one X on each top Si atom; the site: 1; the atom's end groups: X₂; the atom's bonds to the solid: 2; the earlier steps: 1 × HX; what leaves with it: X₂)", "what_changes": "the halogen X", "about": "These values are gathered from the members' own records, and the series may have further members that aren't given here. A pair of members is compared in the methods that have both. The methods disagree on it if two put it in opposite orders, each by more than any stated margin, and it's otherwise too close to tell if one is within that margin. Signs are counted likewise. A percentage is null where the mean size is within the margin. Agreement between methods doesn't show that they're right.", "quantities": [{"quantity": "the barrier from the lowest earlier minimum on the surface to the saddle, in eV", "methods_and_checks": ["Plane-wave PAW DFT on slabs in the DFT code, with no zero-point terms. A learned potential proposed the structures, r²SCAN+rVV10 converged them, and any other method is a single point on those. Against seven measured activation energies of eliminations from silanes, halodisilanes and germanes in the gas, r²SCAN+rVV10 with zero-point terms was off by 0.18 eV on average (8%), and missed our mark on the changes between like reactions (0.28 eV off, or about 100% of their mean size). On those molecules ωB97M-V (7%) and CCSD(T) (5%) met our marks. Taking SiF₂, SiCl₂, GeCl₂ or GeBr₂ out of a whole dimer on a perfect (100) terrace needed about twice the energy that their measured desorption temperatures imply (2.1 eV or 93% more, for an assumed prefactor of 10¹⁴ per second), which missed our mark, so a real face probably loses them by another route. RPBE has no dispersion term, so can put a state that dispersion binds, as it does a large adsorbed molecule, far too high. The methods' agreement is therefore also counted without it."], "members": [{"member": "Cl", "note": "Its own record lists a doubt. Its layer is crowded, and the value includes that strain or its relief.", "r²SCAN+rVV10": 1.92, "HSE06-D3(BJ)": 1.99, "rev-vdW-DF2": 1.66, "RPBE": 1.36}, {"member": "Br", "note": "Its own record lists a doubt. Its layer is crowded, and the value includes that strain or its relief.", "r²SCAN+rVV10": 0.92, "HSE06-D3(BJ)": 1.09, "rev-vdW-DF2": 0.62, "RPBE": 0.43}], "agreement": {"margin": 0.03, "all methods but RPBE": {"on_each_member's_sign": {"agree": 2, "disagree": 0}, "on_each_pair's_order": {"agree": 1, "disagree": 0}}, "all methods": {"on_each_member's_sign": {"agree": 2, "disagree": 0}, "on_each_pair's_order": {"agree": 1, "disagree": 0}}, "HSE06-D3(BJ) against r²SCAN+rVV10": {"on_each_member's_sign": {"agree": 2, "disagree": 0}, "on_each_pair's_order": {"agree": 1, "disagree": 0}, "mean_difference": 0.12, "mean_absolute_difference_as_percent_of_the_mean_size": 8.5, "mean_absolute_difference_in_changes_between_members_as_percent_of_their_mean_size": 10.0}, "rev-vdW-DF2 against r²SCAN+rVV10": {"on_each_member's_sign": {"agree": 2, "disagree": 0}, "on_each_pair's_order": {"agree": 1, "disagree": 0}, "mean_difference": -0.28, "mean_absolute_difference_as_percent_of_the_mean_size": 19.7, "mean_absolute_difference_in_changes_between_members_as_percent_of_their_mean_size": 4.0}, "RPBE against r²SCAN+rVV10": {"on_each_member's_sign": {"agree": 2, "disagree": 0}, "on_each_pair's_order": {"agree": 1, "disagree": 0}, "mean_difference": -0.525, "mean_absolute_difference_as_percent_of_the_mean_size": 37.0, "mean_absolute_difference_in_changes_between_members_as_percent_of_their_mean_size": 7.0}}}, {"quantity": "the largest rise on the whole way from the reactants to the products, any desorption included, in eV", "methods_and_checks": ["Plane-wave PAW DFT on slabs in the DFT code, with no zero-point terms. A learned potential proposed the structures, r²SCAN+rVV10 converged them, and any other method is a single point on those. Against seven measured activation energies of eliminations from silanes, halodisilanes and germanes in the gas, r²SCAN+rVV10 with zero-point terms was off by 0.18 eV on average (8%), and missed our mark on the changes between like reactions (0.28 eV off, or about 100% of their mean size). On those molecules ωB97M-V (7%) and CCSD(T) (5%) met our marks. Taking SiF₂, SiCl₂, GeCl₂ or GeBr₂ out of a whole dimer on a perfect (100) terrace needed about twice the energy that their measured desorption temperatures imply (2.1 eV or 93% more, for an assumed prefactor of 10¹⁴ per second), which missed our mark, so a real face probably loses them by another route. RPBE has no dispersion term, so can put a state that dispersion binds, as it does a large adsorbed molecule, far too high. The methods' agreement is therefore also counted without it."], "members": [{"member": "Cl", "note": "Its own record lists a doubt. Its layer is crowded, and the value includes that strain or its relief.", "r²SCAN+rVV10": 2.18, "HSE06-D3(BJ)": 2.41, "rev-vdW-DF2": 1.68, "RPBE": 1.36}, {"member": "Br", "note": "Its own record lists a doubt. Its layer is crowded, and the value includes that strain or its relief.", "r²SCAN+rVV10": 0.92, "HSE06-D3(BJ)": 1.33, "rev-vdW-DF2": 0.62, "RPBE": 0.43}], "agreement": {"margin": 0.03, "all methods but RPBE": {"on_each_member's_sign": {"agree": 2, "disagree": 0}, "on_each_pair's_order": {"agree": 1, "disagree": 0}}, "all methods": {"on_each_member's_sign": {"agree": 2, "disagree": 0}, "on_each_pair's_order": {"agree": 1, "disagree": 0}}, "HSE06-D3(BJ) against r²SCAN+rVV10": {"on_each_member's_sign": {"agree": 2, "disagree": 0}, "on_each_pair's_order": {"agree": 1, "disagree": 0}, "mean_difference": 0.32, "mean_absolute_difference_as_percent_of_the_mean_size": 20.6, "mean_absolute_difference_in_changes_between_members_as_percent_of_their_mean_size": 14.3}, "rev-vdW-DF2 against r²SCAN+rVV10": {"on_each_member's_sign": {"agree": 2, "disagree": 0}, "on_each_pair's_order": {"agree": 1, "disagree": 0}, "mean_difference": -0.4, "mean_absolute_difference_as_percent_of_the_mean_size": 25.8, "mean_absolute_difference_in_changes_between_members_as_percent_of_their_mean_size": 15.9}, "RPBE against r²SCAN+rVV10": {"on_each_member's_sign": {"agree": 2, "disagree": 0}, "on_each_pair's_order": {"agree": 1, "disagree": 0}, "mean_difference": -0.655, "mean_absolute_difference_as_percent_of_the_mean_size": 42.3, "mean_absolute_difference_in_changes_between_members_as_percent_of_their_mean_size": 26.2}}}, {"quantity": "the reaction energy, in eV", "methods_and_checks": ["Plane-wave PAW DFT on slabs in the DFT code, with no zero-point terms. A learned potential proposed the structures, r²SCAN+rVV10 converged them, and any other method is a single point on those. Against seven measured activation energies of eliminations from silanes, halodisilanes and germanes in the gas, r²SCAN+rVV10 with zero-point terms was off by 0.18 eV on average (8%), and missed our mark on the changes between like reactions (0.28 eV off, or about 100% of their mean size). On those molecules ωB97M-V (7%) and CCSD(T) (5%) met our marks. Taking SiF₂, SiCl₂, GeCl₂ or GeBr₂ out of a whole dimer on a perfect (100) terrace needed about twice the energy that their measured desorption temperatures imply (2.1 eV or 93% more, for an assumed prefactor of 10¹⁴ per second), which missed our mark, so a real face probably loses them by another route. RPBE has no dispersion term, so can put a state that dispersion binds, as it does a large adsorbed molecule, far too high. The methods' agreement is therefore also counted without it."], "members": [{"member": "Cl", "note": "Its own record lists a doubt. Its layer is crowded, and the value includes that strain or its relief.", "r²SCAN+rVV10": 2.18, "HSE06-D3(BJ)": 2.41, "rev-vdW-DF2": 1.68, "RPBE": 0.2}, {"member": "Br", "note": "Its own record lists a doubt. Its layer is crowded, and the value includes that strain or its relief.", "r²SCAN+rVV10": 0.84, "HSE06-D3(BJ)": 1.33, "rev-vdW-DF2": 0.4, "RPBE": -1.29}], "agreement": {"margin": 0.03, "all methods but RPBE": {"on_each_member's_sign": {"agree": 2, "disagree": 0}, "on_each_pair's_order": {"agree": 1, "disagree": 0}}, "all methods": {"on_each_member's_sign": {"agree": 1, "disagree": 1}, "on_each_pair's_order": {"agree": 1, "disagree": 0}}, "HSE06-D3(BJ) against r²SCAN+rVV10": {"on_each_member's_sign": {"agree": 2, "disagree": 0}, "on_each_pair's_order": {"agree": 1, "disagree": 0}, "mean_difference": 0.36, "mean_absolute_difference_as_percent_of_the_mean_size": 23.8, "mean_absolute_difference_in_changes_between_members_as_percent_of_their_mean_size": 19.4}, "rev-vdW-DF2 against r²SCAN+rVV10": {"on_each_member's_sign": {"agree": 2, "disagree": 0}, "on_each_pair's_order": {"agree": 1, "disagree": 0}, "mean_difference": -0.47, "mean_absolute_difference_as_percent_of_the_mean_size": 31.1, "mean_absolute_difference_in_changes_between_members_as_percent_of_their_mean_size": 4.5}, "RPBE against r²SCAN+rVV10": {"on_each_member's_sign": {"agree": 1, "disagree": 1}, "on_each_pair's_order": {"agree": 1, "disagree": 0}, "mean_difference": -2.06, "mean_absolute_difference_as_percent_of_the_mean_size": 136.1, "mean_absolute_difference_in_changes_between_members_as_percent_of_their_mean_size": 11.2}}}]}